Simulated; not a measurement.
{"formula": "Li3BN2", "space_group": "P2_1/c", "property": "point defect", "of": {"defect": "Mg on Li's site", "site": ["Li", "4e", 0.2428, 0.2078, 0.3136]}, "method": {"name": "r²SCAN supercell at one k-point, searched from several starting structures in PBEsol, corrected for its size, and set against HSE06's band edges", "program": "VASP 6.6.1, with our DFT code for the band edges and the permittivity, and pydefect 0.10.1 for the correction"}, "notes": ["This Mg has its usual valence at a charge of +1, so at −1 the last electrons may be trapped on the host's atoms beside it, or lie in its own 3s shell. Only the nearest neighbours are listed, so longer bonds may be left out. HSE06 often makes so wide a gap too narrow, by a few tenths of an eV or, in the widest, by over 2 eV, so levels may lie further from one edge or both than is given, and one just inside the true gap may be missed. The edges' error also passes into the formation energies of charged states, and of those with a shallow or localised carrier.", "The remaining notes are on the crystal's structure and ground state.", "The gap in r²SCAN is typically 20 to 30% too narrow, by our tests."], "caution": "Some of these results are doubtful; see the notes after them.", "values": {"host_band_gap_eV": 4.7, "stable_charges": null, "transition_levels": [{"charges": "+1/0", "above_valence_band_eV": null, "below_conduction_band_eV": null}], "formation_energy_with_fermi_level_at_valence_band_top_eV": {"+1": -2.51, "0": null}, "formation_energy_with_fermi_level_in_mid_gap_eV": -0.16, "growth_for_these_energies": {"favours_the_defect": "most", "chemical_potentials_from_elements_at_0_K_eV": {"Mg": 0.0, "Li": -0.19}, "in_equilibrium_with": ["elemental Mg", "solid LiMgBN₂ from the Materials Project"]}}, "structure": {"cell": {"a": 5.105, "b": 7.039, "c": 6.722, "beta": 112.85}, "sites": [["Li", "4e", 0.2428, 0.2078, 0.3136], ["Li", "4e", 0.2487, 0.5126, 0.1247], ["Li", "4e", 0.2503, 0.5167, 0.5012], ["B", "4e", 0.2851, 0.6803, 0.8239], ["N", "4e", 0.0652, 0.5618, 0.7813], ["N", "4e", 0.4938, 0.2032, 0.1338]], "relaxed_in": "r²SCAN", "starting_structure": "a calculated one from the Materials Project"}, "ground_state": {"method": "r²SCAN", "program": "our DFT code", "energy_above_hull_meV_per_atom": 0, "magnetic_order": "none"}, "notes_on_the_results": {"notes": ["Charges from +1 to −1 were calculated, in a supercell of 96 atoms whose images lie 9.7 Å apart. There, at one mean-value k-point, away from Γ, VASP relaxed 13 defect structures with PBEsol, and then, with r²SCAN, the best at each charge that the defect held. A relaxation stops, often at its first step in the second functional, once it is predicted to gain under 4 meV more in the first or 8 meV in the second, and that gain is counted. One that runs out of steps may have up to 50 meV left. The size correction (after Kumagai and Oba) uses a static permittivity of 7.7 to 11.2 by axis. Of three sites it is on the one that is lowest at a charge of +1, by 0.27 and 0.28 eV in PBEsol. Its other charges were started only there, and on another site its levels may differ.", "Aligned by the mean electrostatic potential, HSE06's valence-band top lies 0.57 eV below r²SCAN's, and its conduction-band bottom 0.12 eV above r²SCAN's, whose gap is 4.01 eV with the supercell's settings. Unless it is said below, a deep level stays put while those edges move, so its depth changes by that edge's shift.", "The level (+1/0) isn't settled: at a charge of 0, the search for a trapped electron found only one that has at most a quarter of its orbital on any one atom, and whose depth this method can't give. Such a carrier can still be a small polaron that one atom shares with its neighbours. By r²SCAN or r²SCAN+rVV10, with the self-interaction taken out, most that we examined had over two thirds of their orbital on seven atoms.", "At a charge of +1, it has 4 N at 2.06 to 2.10 Å and 2 Li at 2.61 to 2.65 Å, where Li had 4 N at 2.08 to 2.17 Å and 2 Li at 2.50 Å. At a charge of −1, it has 4 N at 2.05 to 2.20 Å, 2 B at 2.34 Å and 2 Li at 2.62 to 2.65 Å, where Li had 4 N at 2.08 to 2.17 Å and 2 Li at 2.50 Å.", "These further numbers aren't settled. A state at a charge of 0 isn't counted, since a carrier might trap itself more deeply. If it is counted, then by r²SCAN's own states, at +1, 0 and −1, the metastable (+1/0) lies 0.58 eV below the conduction-band bottom. At a charge of 0 the search for a trapped electron found one that is bound by 1.21 eV, but only 20% of it lies on its leading atom. The distortion that traps the electron costs 1.67 eV, so that its light would peak at 1.83 eV.", "At a charge of −1, but for the move of the conduction-band bottom to HSE06's, electrons are bound hardly more deeply than in the perfect crystal, if at all, and may lie on the host. So that charge isn't counted. Whether a charge more negative than 0 is stable isn't known, since that turns on an energy that this method can't give.", "These numbers aren't settled, and are only for information. The charges that came out stable are +1 and −1. With the Fermi level at the valence-band top, the formation energy came out at 2.09 eV or less at a charge of 0 and 5.58 eV at −1. A bound isn't a run's energy, but that of the next charge with a weakly bound carrier added. Counted from the valence-band top, the runs put the level (+1/−1) at 4.05 eV.", "N₂ is taken as no richer than at 1000 K and 1 bar, and all else is at 0 K. With the Fermi level less than 2.51 eV above the valence-band top its energy is below zero, so it would form until it had pushed the Fermi level back."], "on_the_method": {"known_error": "Twenty donors' levels were 0.15 eV from measured ones on average, but the seven deeper than 0.1 eV were 0.4 off and the worst 1.4; formation energies were 0.5 eV off for Schottky and Frenkel pairs, nearly all in halides, and a like calculation of neutral oxygen vacancies was 0.8 eV off."}}, "run_times": {"this_property": ["Our DFT code, r²SCAN single point (24 atoms, 48 k-points): 10 s on 4 vCPUs (Intel Xeon).", "Our DFT code, HSE06 single point with band energies (24 atoms, 24 k-points, bands at 3 k-points): 40 s on 16 vCPUs (AMD EPYC).", "Our DFT code, r²SCAN single point with band energies (24 atoms, 90 k-points, bands at 4 k-points): 18 s on 4 vCPUs (AMD EPYC).", "Our DFT code, r²SCAN DFPT Γ-point phonons, permittivity and Born charges with their ground state (24 atoms, 48 k-points, further k-points of its own for the field's response): 36 s on 16 vCPUs (AMD EPYC).", "pydefect, finite-size charge corrections, 20 runs: 2 to 4 s each on 4 vCPUs, summing to 46 s.", "Its runs, timed or not, include those on the perfect crystal, and any on an element, but not those behind its hull of competing phases."]}}